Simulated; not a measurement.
{"series": "Capture at the levels of P_C–V_Si in 4H-SiC", "what_changes": "the charge", "about": "These values are gathered from the members' own records, and the series may have further members that aren't given here. A pair of members is compared in the methods that have both. The methods disagree on it if two put it in opposite orders, each by more than any stated margin, and it's otherwise too close to tell if one is within that margin. Signs are counted likewise. A percentage is null where the mean size is within the margin. Agreement between methods doesn't show that they're right.", "quantities": [{"quantity": "the level above the valence band, in eV", "methods_and_checks": ["DFT, in supercells of 120 to 224 sites, with the screened hybrid HSE06, r²SCAN with 1/ε∞ of exact exchange (DD-r²SCAN), the middle-range hybrid HISS and plain r²SCAN. Each has its own band edges and its own curves, along the line between the two charges' minima. A small v is a vacancy. HSE06's levels passed their lab check, missing 55 measured ones, mostly in Si, Ge and GaN, by 0.13 eV on average (10% of the gap), while HISS's and r²SCAN's failed it. HSE06's differences within a host missed by 0.14 eV, nearly their own mean size, its only three in oxides were about 0.4 eV too shallow, and no gate oxide or silicon nitride was checked."], "members": [{"member": "(+2/+1)", "note": "It lies on the quasi-cubic site of C and the quasi-cubic site of Si.", "HSE06": 0.66, "DD-r²SCAN": 0.77, "HISS": 0.61, "r²SCAN": 0.53}, {"member": "(+1/0)", "note": "It lies on the quasi-cubic site of C and the quasi-cubic site of Si.", "HSE06": 1.51, "DD-r²SCAN": 1.6, "HISS": 1.57, "r²SCAN": 1.26}], "agreement": {"margin": 0.03, "all methods": {"on_each_member's_sign": {"disagree": 0}, "on_each_pair's_order": {"disagree": 0}}, "DD-r²SCAN against HSE06": {"on_each_member's_sign": {"disagree": 0}, "on_each_pair's_order": {"disagree": 0}, "mean_absolute_difference_as_percent_of_the_mean_size": 9.2, "mean_absolute_difference_in_changes_between_members_as_percent_of_their_mean_size": 2.4}, "HISS against HSE06": {"on_each_member's_sign": {"disagree": 0}, "on_each_pair's_order": {"disagree": 0}, "mean_difference": 0.005, "mean_absolute_difference_as_percent_of_the_mean_size": 5.1, "mean_absolute_difference_in_changes_between_members_as_percent_of_their_mean_size": 12.9}, "r²SCAN against HSE06": {"on_each_member's_sign": {"disagree": 0}, "on_each_pair's_order": {"disagree": 0}, "mean_difference": -0.19, "mean_absolute_difference_as_percent_of_the_mean_size": 17.5, "mean_absolute_difference_in_changes_between_members_as_percent_of_their_mean_size": 14.1}}}, {"quantity": "the mean of the two charges' relaxation energies, in eV", "methods_and_checks": ["DFT, in supercells of 120 to 224 sites, with the screened hybrid HSE06, r²SCAN with 1/ε∞ of exact exchange (DD-r²SCAN), the middle-range hybrid HISS and plain r²SCAN. Each has its own band edges and its own curves, along the line between the two charges' minima. A small v is a vacancy. These missed their lab check: 20 in HSE06, mostly in GaN, were too large by 0.17 eV on average (53% of their mean), as an offset and not a factor, though changes within a host were good to 28%."], "members": [{"member": "(+2/+1)", "note": "It lies on the quasi-cubic site of C and the quasi-cubic site of Si.", "HSE06": 0.4, "DD-r²SCAN": 0.41, "HISS": 0.45, "r²SCAN": 0.36}, {"member": "(+1/0)", "note": "It lies on the quasi-cubic site of C and the quasi-cubic site of Si.", "HSE06": 0.38, "DD-r²SCAN": 0.38, "HISS": 0.42, "r²SCAN": 0.34}], "agreement": {"margin": 0.03, "all methods": {"on_each_member's_sign": {"disagree": 0}, "on_each_pair's_order": {"agree": 0, "disagree": 0}}, "DD-r²SCAN against HSE06": {"on_each_member's_sign": {"disagree": 0}, "on_each_pair's_order": {"agree": 0, "disagree": 0}, "mean_difference": 0.005, "mean_absolute_difference_as_percent_of_the_mean_size": 1.3, "mean_absolute_difference_in_changes_between_members_as_percent_of_their_mean_size": null}, "HISS against HSE06": {"on_each_member's_sign": {"disagree": 0}, "on_each_pair's_order": {"agree": 0, "disagree": 0}, "mean_difference": 0.045, "mean_absolute_difference_as_percent_of_the_mean_size": 11.5, "mean_absolute_difference_in_changes_between_members_as_percent_of_their_mean_size": null}, "r²SCAN against HSE06": {"on_each_member's_sign": {"disagree": 0}, "on_each_pair's_order": {"agree": 0, "disagree": 0}, "mean_difference": -0.04, "mean_absolute_difference_as_percent_of_the_mean_size": 10.3, "mean_absolute_difference_in_changes_between_members_as_percent_of_their_mean_size": null}}}, {"quantity": "the classical barrier to capturing an electron, in eV, where the level is in the gap and the curves give one under 2.5", "methods_and_checks": ["DFT, in supercells of 120 to 224 sites, with the screened hybrid HSE06, r²SCAN with 1/ε∞ of exact exchange (DD-r²SCAN), the middle-range hybrid HISS and plain r²SCAN. Each has its own band edges and its own curves, along the line between the two charges' minima. A small v is a vacancy. These missed their lab check: half of 16 in HSE06 were 0.12 to 2.3 eV where the measured activation energy is under 0.09, so a high one doesn't show that the real capture is slow."], "members": [{"member": "(+2/+1)", "note": "It lies on the quasi-cubic site of C and the quasi-cubic site of Si. HSE06's is over 2.5. r²SCAN's rests on an extended curve."}, {"member": "(+1/0)", "note": "It lies on the quasi-cubic site of C and the quasi-cubic site of Si. HSE06's rests on an extended curve."}]}, {"quantity": "the classical barrier to capturing a hole, in eV, where the level is in the gap and the curves give one under 2.5", "methods_and_checks": ["DFT, in supercells of 120 to 224 sites, with the screened hybrid HSE06, r²SCAN with 1/ε∞ of exact exchange (DD-r²SCAN), the middle-range hybrid HISS and plain r²SCAN. Each has its own band edges and its own curves, along the line between the two charges' minima. A small v is a vacancy. These missed their lab check: half of 16 in HSE06 were 0.12 to 2.3 eV where the measured activation energy is under 0.09, so a high one doesn't show that the real capture is slow."], "members": [{"member": "(+2/+1)", "note": "It lies on the quasi-cubic site of C and the quasi-cubic site of Si.", "HSE06": 0.05, "HISS": 0.02, "r²SCAN": 0.03}, {"member": "(+1/0)", "note": "It lies on the quasi-cubic site of C and the quasi-cubic site of Si. HSE06's, DD-r²SCAN's, HISS's and r²SCAN's rest on an extended curve."}]}]}